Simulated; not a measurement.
{"formula": "CsCo(SO4)2", "space_group": "P-1", "property": "magnetic ground state among collinear orders", "method": {"name": "r²SCAN+U (U = 2.3 eV on Co)", "program": "dft", "known_error": "On oxides and halides with a U in our tests, it told rightly whether a magnet has a net moment or is an antiferromagnet in 158 of 184, missed measured ordered moments by 0.3 μB on average, and gave an order to 10 of 11 that really have none. Its competing phases and elements may have used any of our builds. Put on one zero, their energies agreed within 0.13 meV per atom in nine of ten, but about one magnetic run in fifty ended in another state."}, "notes": ["The moments are spins alone, and a site's is that within a sphere whose radius is about 0.4 of its atom's shortest bond.", "A label such as O4 counts that element's sites, in the structure's order.", "In our tests on oxides, the gap in r²SCAN with a U missed measured ones by 0.5 eV on average, and was about as often too wide as too narrow.", "With a U, an order of the d orbitals can distort a crystal far more than it really does."], "caution": "Some of these results are doubtful; see the notes after them.", "values": {"magnetic_order": "antiferromagnetic", "kind_of_order_is_decided_in_this_method": false, "net_moment_μB_per_formula_unit": 0.0, "site_moments_μB": {"Co": [3.05, -3.05], "O4": [0.04, -0.04], "O2": [0.11, -0.11], "O1": [0.06, -0.06]}, "list_of_orders": [{"order": "the ground state's order (spins opposed in all of the Co–Co pairs at 4.83 Å, all at 4.85 Å and all at 8.87 Å)", "energy_meV_per_magnetic_atom": -9.1}, {"order": "spins opposed in all of the Co–Co pairs at 4.83 Å, all at 4.85 Å and none at 8.87 Å", "energy_meV_per_magnetic_atom": -9.0}, {"order": "spins opposed in none of the Co–Co pairs at 4.83 Å, all at 4.85 Å and all at 8.87 Å", "energy_meV_per_magnetic_atom": -6.3}, {"order": "spins opposed in none of the Co–Co pairs at 4.83 Å, all at 4.85 Å and none at 8.87 Å", "energy_meV_per_magnetic_atom": -6.1}, {"order": "parallel spins", "energy_meV_per_magnetic_atom": 0}]}, "structure": {"cell": {"a": 4.829, "b": 4.846, "c": 8.874, "alpha": 88.99, "beta": 88.99, "gamma": 60.88}, "sites": [["Cs", "1a", 0, 0, 0], ["Co", "1b", 0, 0, 0.5], ["S", "2i", 0.3297, 0.3412, 0.3118], ["O", "2i", 0.063, 0.6454, 0.3637], ["O", "2i", 0.2818, 0.0748, 0.3713], ["O", "2i", 0.3331, 0.3325, 0.1479], ["O", "2i", 0.366, 0.7009, 0.6324]], "relaxed_in": "r²SCAN+U (U = 2.3 eV on Co)", "starting_structure": "a calculated one, made by putting other elements into a structure from the Materials Project or the Crystallography Open Database and relaxing it with the learned potential PET-OMat"}, "ground_state": {"method": "r²SCAN+U", "program": "dft", "energy_above_hull_meV_per_atom": 3}, "notes_on_the_results": {"notes": ["By their coarse meshes of k-points, the list's energies can be several meV off.", "The crystal's relaxation began in space group P-3 with 12 atoms in the primitive cell, and didn't keep that symmetry.", "Spins are opposed in all of the Co–Co pairs at 4.83 Å and in all at 4.85 Å. The spins form alternating (111) layers, 3.8 Å apart.", "This is the lowest state found from nine collinear starts. The list's distances and energies, per Co, are from rougher runs with fewer k-points, on the structure relaxed from parallel spins. With the full k-points, and relaxed only where that promised a gain, this state lies 8.9 meV per Co below parallel spins. Relaxing this order promised next to no gain, so its structure is the one to which the parallel start relaxed. The list leaves out further states, from −1.3 up.", "The electrons with a U may settle in several states, and this is the lowest that a search found in this cell. The orbitals with a U have less symmetry than the starting structure, and the atoms were free to follow. A run that starts from free atoms' orbitals, with high parallel spins, ends instead in a metal. That lies 25 meV per atom above the lowest state that a search of the orbitals finds, with both on a starting guess that a learned potential had relaxed and DFT hadn't."]}}